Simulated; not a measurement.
{"formula": "Sc2Sn3", "space_group": "Fdd2", "property": "relaxed structure and formation energy", "method": {"name": "r²SCAN", "program": "dft", "known_error": "On alloys and other crystals with few anions or none in our tests, it missed measured formation enthalpies by 0.05 eV per atom and volumes by 1.5% on average. Its competing phases and elements may have used any of our builds. Put on one zero, their energies agreed within 0.13 meV per atom in nine of ten, but about one magnetic run in fifty ended in another state."}, "notes": ["A learned potential took the relaxation's first steps, and DFT finished it. No distortion of lower symmetry was looked for, except any that an order of spins or orbitals brings, so the crystal may be unstable against one.", "The values with spin–orbit coupling rest on a further run, with no atom moved. All the others leave it out.", "The hull is built from a list of measured and predicted phases of these elements, in the same method. Most of those were relaxed by a learned potential and then loosely by DFT, which in a few left the potential's cell as it was.", "In our tests the cohesive energies of 22 transition metals missed by 0.4 eV per atom on average, and a compound carries its elements' errors in proportion.", "The states at the Fermi level are averaged over about 0.1 eV.", "A label such as Sn1 counts that element's sites, in the structure's order.", "The formation energy is relative to hcp Sc (ferromagnetic in r²SCAN, unlike the real metal; the moments lower that metal by about 40 meV per Sc atom) and grey Sn.", "Our list of phases has no other structure of this formula, so none was compared.", "r²SCAN puts grey tin, the reference for Sn, about 0.1 eV per atom too far below white tin, the metal (against the real difference in Mehl et al., arXiv:2010.07168). So a metal's formation energy can be about 0.1 eV too high for each Sn atom, as our fit to measured intermetallics also finds, with a wide scatter. That changes its energy above the hull only where elemental Sn is a competing phase."], "values": {"formation_energy_eV_per_atom": -0.478, "energy_above_hull_meV_per_atom": 84, "cohesive_energy_eV_per_atom": 4.05, "band_gap_eV": 0.0, "states_at_fermi_level_per_eV_per_atom": 0.51, "unenhanced_sommerfeld_coefficient_mJ_per_K2_per_mol_of_atoms": 1.2, "density_g_per_cm3": 6.37, "volume_Å3_per_atom": 23.25, "magnetic_order": "none", "formation_energy_with_spin_orbit_eV_per_atom": -0.477, "band_gap_with_spin_orbit_eV": 0.0, "states_at_fermi_level_with_spin_orbit_per_eV_per_atom": 0.51, "dimensions_of_bonding": 3, "is_polar": true, "nearest_neighbours_Å": {"Sc–Sn": 2.97}, "neighbours": {"Sc": "9 Sn at 2.97 to 3.46 Å and 4 Sc (2 at 3.45 and 2 at 3.68 Å)", "Sn1": "6 Sc (2 at 2.97, 2 at 3.02 and 2 at 3.27 Å) and 6 Sn (4 at 3.29 and 2 at 3.51 Å) [distorted anticuboctahedron]", "Sn2": "6 Sc at 3.00 to 3.46 Å and 6 Sn (2 at 3.08, 3 at 3.29 and 1 at 3.51 Å)"}, "lowest_mixture_of_other_formulas": [{"formula": "ScSn2", "space_group": "I4_1/amd", "share_of_atoms": 0.6, "formation_energy_eV_per_atom": -0.473, "structure_is_from": "the Materials Project"}, {"formula": "ScSn", "space_group": "I4_1/amd", "share_of_atoms": 0.4, "formation_energy_eV_per_atom": -0.695, "structure_is_by_analogy": true}], "energy_above_that_mixture_meV_per_atom": 84}, "structure": {"cell": {"a": 10.454, "b": 14.968, "c": 5.942}, "sites": [["Sc", "16b", 0.0323, 0.1959, 0], ["Sn", "8a", 0, 0, 0.0539], ["Sn", "16b", 0.0552, 0.103, 0.5324]], "relaxed_in": "r²SCAN", "before_relaxation": {"source": "a calculated one from the Alexandria database", "space_group": "Fdd2", "cell": {"a": 10.58, "b": 14.984, "c": 5.927}, "sites": [["Sc", "16b", 0.031, 0.1969, 0], ["Sn", "8a", 0, 0, 0.0513], ["Sn", "16b", 0.0555, 0.1028, 0.5342]]}}, "notes_on_the_results": {"notes": ["No lower state came from starting with parallel or opposed spins."]}, "run_times": {"relaxation_and_ground_state": ["The learned potential PET-MAD, first guess at the structure, which DFT may not use (10 atoms): 16 s on 4 vCPUs (AMD EPYC).", "r²SCAN single point, 5 runs (10 atoms): from 12 s (144 k-points, light settings) to 37 s (144 k-points, spin-polarised, light settings) on 4 vCPUs (AMD EPYC), summing to 2.0 min.", "r²SCAN single point, 6 runs: from 8 s (10 atoms, 480 k-points) to 14 s (20 atoms, 72 k-points, spin-polarised, light settings) on 16 vCPUs (AMD EPYC), summing to 72 s.", "r²SCAN relaxation (10 atoms, 192 k-points, 9 steps): 24 s on 16 vCPUs (AMD EPYC).", "r²SCAN single point with band energies (10 atoms, 240 k-points, bands at 195 k-points): 20 s on 16 vCPUs (AMD EPYC).", "r²SCAN single point with density of states (10 atoms, 5×5×5 k-mesh, 10×10×10 k-mesh for the density of states): 12 s on 16 vCPUs (AMD EPYC).", "r²SCAN+SOC single point with density of states (10 atoms, 5×5×5 k-mesh, 10×10×10 k-mesh for the density of states): 53 s on 16 vCPUs (AMD EPYC).", "Together these used 57 vCPU-minutes."]}}